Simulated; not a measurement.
{"formula": "AgAu", "space_group": "P4/mmm", "property": "band gap", "method": {"name": "HSE06, without phonons or spin–orbit coupling", "program": "dft", "known_error": "In our tests HSE06 closed several narrow gaps, of up to 0.3 eV, and an optical one of 0.75 eV. A zero can also be false where the real crystal has a lower symmetry."}, "structure": {"cell": {"a": 2.886, "c": 4.171}, "sites": [["Ag", "1a", 0, 0, 0], ["Au", "1d", 0.5, 0.5, 0.5]], "relaxed_in": "r²SCAN", "starting_structure": "a calculated one from the Alexandria database"}, "values": {"band_gap_eV": 0.0, "band_gap_with_spin_orbit_eV": null}, "ground_state": {"method": "r²SCAN", "program": "dft", "energy_above_hull_meV_per_atom": 0, "band_gap_eV": 0.0, "band_gap_with_spin_orbit_eV": 0.0, "magnetic_order": "none"}, "notes_on_the_results": {"notes": ["HSE06 with spin–orbit coupling wasn't run, since so plain a metal would have no gap with it either."]}, "run_times": {"this_property": ["HSE06 single point with band energies (2 atoms, 500 k-points, bands at 5 k-points): 26 s on 16 vCPUs (AMD EPYC)."]}}